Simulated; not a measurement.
{"formula": "AgSb2F12", "space_group": "P-1", "property": "Mössbauer parameters", "of": {"nucleus": "121Sb"}, "method": {"name": "r²SCAN+rVV10", "program": "dft", "known_error": "In our tests its isomer shifts missed 16 measured ones by 0.5 mm/s on average, and its quadrupole couplings missed 83 measured ones of various elements, three of them Sb's, by 10% in the median."}, "notes": ["The parameters are for atoms at rest. The coupling is eQVzz, for a tabulated quadrupole moment Q of −543 mb (Stone, IAEA, INDC(NDS)-0833, 2021).", "The hyperfine field rests on the calculated magnetic order, leaves out its orbital and dipolar parts, and isn't given as a value. At Sb in Pd₂MnSb it was 15% too large (Phys. Rev. C 13, OSTI 7362589).", "The isomer shift is against InSb, from the density at the nucleus by a straight line that is fitted to measured shifts. In our tests that line put InSb itself at +0.47 mm/s, and not at zero. How well it ranks similar crystals hasn't been tested.", "Spin–orbit coupling is left out, which can move the gradients at and beside Sb. In our tests it moved some heavy elements' by next to nothing, and Bi's in Bi₂Se₃ by over half.", "The gradients are those of the magnetic state, whose order, uneven filling of the orbitals or slight distortion can give a site a gradient or an asymmetry that the structure's symmetry forbids.", "The remaining notes are on the crystal's structure and ground state.", "Without a U, the gap in r²SCAN+rVV10 of a compound with moments on an open d shell can be several times too narrow.", "r²SCAN+rVV10 can choose the wrong magnetic order, or give one to a crystal that really has none."], "caution": "The crystal's structure or ground state is in some doubt; see the notes after the results.", "values": {"sites": {"Sb": {"isomer_shift_mm_per_s": 9.66, "quadrupole_coupling_mm_per_s": -2.49, "Vzz_1e21_V_per_m2": 5.68, "asymmetry": 0.74, "Vzz_axis": "at 52° to its shortest bond (to F)", "contact_hyperfine_field_T": null}}}, "structure": {"cell": {"a": 5.009, "b": 5.343, "c": 8.516, "alpha": 76.8, "beta": 89.73, "gamma": 68.05}, "sites": [["Ag", "1a", 0, 0, 0], ["Sb", "2i", 0.2392, 0.5262, 0.7273], ["F", "2i", 0.1508, 0.2515, 0.2742], ["F", "2i", 0.1736, 0.2761, 0.6275], ["F", "2i", 0.1991, 0.2896, 0.9353], ["F", "2i", 0.3068, 0.7428, 0.8704], ["F", "2i", 0.3091, 0.7526, 0.546], ["F", "2i", 0.3623, 0.6955, 0.2214]], "relaxed_in": "r²SCAN+rVV10", "starting_structure": "a measured one from the Crystallography Open Database"}, "ground_state": {"method": "r²SCAN+rVV10", "program": "dft", "energy_above_hull_meV_per_atom": 0, "magnetic_order": "antiferromagnetic", "kind_of_order_is_decided_in_this_method": false}, "notes_on_the_results": {"notes": ["At Sb the calculation gives a contact hyperfine field of size 1.1 T.", "By Löwdin's projections, Sb's valence shell holds 0.88 s and 1.46 p electrons, of which the p orbital along the axis of Vzz holds 0.48 electrons, and the two across it 0.49 each on average. These counts move charge from anions to cations, so they compare only between sites with like neighbours, and to about 0.03 electron. So small an imbalance says little about the gradient. In a few test crystals an s electron was worth about −19 mm/s of shift, and a p electron +1.", "The remaining notes are on the crystal's structure and ground state.", "Its volume ends 7% smaller than in the measured structure from which it began. The calculation leaves out thermal and zero-point expansion.", "The magnetic order is undecided, since the lowest states are too close to rank with confidence.", "The gap depends on the order: in r²SCAN+rVV10 and on the same k-points, another state, with a net moment of 1.0 μB per formula unit, has a gap that is 0.10 eV narrower."]}, "run_times": {"this_property": ["r²SCAN+rVV10 single point with electric field gradients (30 atoms, 112 k-points, spin-polarised): 42 s on 16 vCPUs (Intel Xeon).", "r²SCAN+rVV10 single point (30 atoms, 112 k-points, spin-polarised): 33 s on 16 vCPUs (AMD EPYC).", "Together these used 20 vCPU-minutes."]}}